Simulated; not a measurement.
{"formula": "AgNb(PO4)2", "space_group": "C2/m", "property": "refractive index and optical absorption", "method": {"name": "r²SCAN by independent particles, moved to HSE06's gap, without excitons, local fields, phonons or spin–orbit coupling", "program": "dft", "known_error": "In our tests on 54 crystals with direct gaps over 1.2 eV, it missed the refractive index measured below the gap by 3% on average, while Abbe numbers were about a quarter too high, and absorption near the edge was often only half the measured."}, "notes": ["The onsets share the error of HSE06's gap. In our tests on 25 oxides of early transition metals to which it gave 2 to 4 eV, HSE06 missed the measured gap, mostly an edge of absorption, by 0.4 eV on average, and was usually too wide.", "Coordinates of k are in the reciprocal axes of the conventional cell.", "The remaining notes are on the crystal's structure and ground state.", "r²SCAN puts Cu's and Ag's filled d levels too high, so such a compound's gap is typically 0.8 to 1.5 eV too narrow, and can close."], "caution": "Some of these results are doubtful; see the notes after them.", "structure": {"cell": {"a": 8.635, "b": 5.275, "c": 8.038, "beta": 98.95}, "sites": [["Ag", "2a", 0, 0, 0], ["Nb", "2c", 0, 0, 0.5], ["P", "4i", 0.3177, 0, 0.2892], ["O", "4i", 0.1997, 0, 0.4176], ["O", "4i", 0.2401, 0, 0.1112], ["O", "8j", 0.076, 0.2647, 0.6672]], "relaxed_in": "r²SCAN", "starting_structure": "a calculated one from the Alexandria database"}, "values": {"refractive_index_at_long_wavelengths": 1.8, "electronic_permittivity": 3.24, "refractive_index_at_589_nm": 1.85, "refractive_index_at_589_nm_by_polarisation": {"along b": 1.83, "at 42° from a": 1.85, "at 33° from c": 1.88}, "birefringence_at_long_wavelengths": 0.039, "birefringence_at_589_nm": 0.051, "abbe_number": 19, "onset_of_direct_absorption_at_1_per_μm_eV": 3.15, "onset_above_band_gap_eV": 0.16, "onset_of_direct_absorption_at_10_per_μm_eV": 4.35, "direct_absorption_at_589_nm_per_μm": 0, "efficiency_of_an_ideal_solar_cell_0.5_μm_thick_by_direct_absorption_percent": 3.1}, "ground_state": {"method": "r²SCAN", "program": "dft", "energy_above_hull_meV_per_atom": 16, "magnetic_order": "none"}, "notes_on_the_results": {"notes": ["Every transition is moved up by 1.10 eV, which makes the least direct gap 3.05 eV, as in HSE06. The band gap in HSE06 is 2.99 eV, and without phonons nothing is absorbed between the two.", "The transition across r²SCAN's least direct gap, at the zone-boundary point k = (0, 0, 0.5), is weak: its Kane energy 2|p|²/m is 0.03 eV, as a mean over polarisations. The first transition at that point whose mean Kane energy is 1 eV or more lies 2.17 eV higher.", "Some polarisation reaches 1 per μm at 3.07 eV, and at 3.57 eV all of them do, a spread of 0.50 eV. The first polarisation lies at 40° from a and the last along b, 90° apart.", "Up to 10 eV, the mean ε₂, smoothed, has peaks of 0.66 at 3.7 eV, 0.87 at 4.4 eV and 4.3 at 5.6 eV.", "Sunlight (AM1.5G) offers 1.9 mA/cm² above the band gap of 2.99 eV, of which a film 500 nm thick on a mirror, with no reflection at its front, absorbs 1.3 by direct transitions. With only the radiative loss of a perfect absorber with that gap, a film's efficiency would be 3.1%.", "Spin–orbit coupling, which is left out, narrows the band gap by 0.05 eV, and may move the onsets by as much."]}, "run_times": {"this_property": ["HSE06 single point with band energies (12 atoms, 63 k-points, bands at 7 k-points): 21 s on 16 vCPUs (AMD EPYC).", "r²SCAN single point with independent-particle optics, 2 runs (12 atoms, 96 k-points): 19 s (1 k-point for the optics, 23 empty bands) and 3.5 min (44 empty bands) on 4 vCPUs (AMD EPYC).", "Together these used 21 vCPU-minutes."]}}